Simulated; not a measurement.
{"formula": "MgHg4Se5", "space_group": "I-4m2", "property": "Seebeck coefficient against doping and temperature", "of": {"carriers": "holes"}, "method": {"name": "Boltzmann equation at a constant relaxation time, on HSE06's bands with spin–orbit coupling, as our own script fitted them to its levels and r²SCAN's", "program": "The DFT code and BoltzTraP2 26.3.1", "known_error": "In our tests on five undoped semimetals at 300 K, it had the wrong sign in two, and missed the measured coefficients by 8 to 79 μV/K, while it gave another, Fe₂VAl, a false gap of about 1 eV. In later tests with the DFT code on ScAs and WSi₂, whose bands overlap by over 1 eV, it had the right signs, and missed their small coefficients by up to 7 μV/K. In our tests on 16 doped crystals with gaps under 1 eV in r²SCAN, it missed 66 measured coefficients by 20 μV/K in the median, and nine in ten by under 70."}, "notes": ["BoltzTraP2 interpolated the bands from 124 k-points that symmetry leaves distinct, and misses further points near the edges by about 4 meV.", "The undoped values hang on the gap, and the coefficient above all on the assumption that electrons and holes have the same relaxation time. At 300 K they hold only for a perfect crystal, since a real one's defects can outnumber so few carriers.", "Each mass is that of one parabolic band with as many holes and the same conductivity or Seebeck coefficient. Those are of the holes alone, and count the undoped crystal's own among them.", "The values without an axis are for grains of all orientations side by side.", "While one sign of carrier conducts, the coefficient depends on how the relaxation time changes with energy, and not on its length. The second set of values has scattering in proportion to the density of states, which in doped crystals missed measurements by more, nearly always falling short, and sometimes had the wrong sign.", "Doping only moves the Fermi level in the static crystal's bands, which is crude at 10²¹ per cm³. Phonon drag and polarons are left out, and whether the crystal can be so doped or so heated isn't calculated."], "caution": "Some of these results are doubtful; see the notes after them.", "structure": {"cell": {"a": 4.322, "c": 30.379}, "sites": [["Mg", "2a", 0, 0, 0], ["Hg", "4e", 0, 0, 0.199], ["Hg", "4e", 0, 0, 0.403], ["Se", "2c", 0, 0.5, 0.25], ["Se", "4f", 0, 0.5, 0.0457], ["Se", "4f", 0, 0.5, 0.6481]], "relaxed_in": "r²SCAN+rVV10", "starting_structure": "a calculated one, made by putting other elements into a structure from the Materials Project or the Crystallography Open Database and relaxing it with the learned potential PET-OMat"}, "values": {"net_doping_per_cm3": [1e+18, 1e+19, 1e+20, 1e+21], "seebeck_coefficient_microvolt_per_K": {"300 K": [474, 284, 121, 35], "600 K": [31, 372, 203, 74], "900 K": [-148, 191, 256, 110]}, "seebeck_coefficient_with_scattering_by_density_of_states_microvolt_per_K": {"300 K": [348, 192, 68, 17], "600 K": [-315, -145, 126, 32], "900 K": [-165, -254, -9, 52]}, "seebeck_coefficient_by_axis_microvolt_per_K": {"a": {"300 K": [486, 294, 130, 33], "600 K": [76, 383, 210, 71], "900 K": [-127, 229, 260, 108]}, "c": {"300 K": [434, 247, 75, 53], "600 K": [-125, 309, 153, 104], "900 K": [-208, 8, 225, 136]}}, "conductivity_over_relaxation_time_1e18_per_ohm_m_s": {"300 K": [0.038, 0.37, 3.2, 24], "600 K": [0.078, 0.32, 2.9, 23], "900 K": [0.55, 0.42, 2.7, 23]}, "conductivity_over_relaxation_time_by_axis_1e18_per_ohm_m_s": {"a": {"300 K": [0.044, 0.44, 4.1, 33], "600 K": [0.091, 0.4, 3.8, 32], "900 K": [0.61, 0.53, 3.6, 31]}, "c": {"300 K": [0.025, 0.23, 1.6, 6.4], "600 K": [0.052, 0.14, 1.1, 6.7], "900 K": [0.44, 0.22, 0.91, 7.0]}}, "undoped_seebeck_coefficient_microvolt_per_K": {"300 K": -459, "600 K": -235, "900 K": -167}, "undoped_seebeck_coefficient_with_scattering_by_density_of_states_microvolt_per_K": {"300 K": -496, "600 K": -228, "900 K": -148}, "undoped_seebeck_coefficient_by_axis_microvolt_per_K": {"a": {"300 K": -450, "600 K": -221, "900 K": -152}, "c": {"300 K": -481, "600 K": -270, "900 K": -207}}, "undoped_conductivity_over_relaxation_time_1e18_per_ohm_m_s": {"300 K": 0.0025, "600 K": 0.15, "900 K": 0.66}, "undoped_conductivity_over_relaxation_time_by_axis_1e18_per_ohm_m_s": {"a": {"300 K": 0.0027, "600 K": 0.16, "900 K": 0.72}, "c": {"300 K": 0.002, "600 K": 0.12, "900 K": 0.54}}, "undoped_carriers_of_each_sign_per_cm3": {"300 K": 4300000000000000.0, "600 K": 3.3e+17, "900 K": 1.9e+18}, "fermi_level_below_the_valence_band_top_eV": {"300 K": [-0.07, -0.01, 0.08, 0.3], "600 K": [-0.21, -0.09, 0.04, 0.29], "900 K": [-0.31, -0.2, -0.01, 0.28]}, "conductivity_mass_in_electron_masses": {"300 K": [0.74, 0.77, 0.87, 1.2], "600 K": [0.9, 0.91, 0.97, 1.2], "900 K": [1.0, 1.0, 1.0, 1.2]}, "seebeck_mass_in_electron_masses": {"300 K": [0.86, 0.89, 0.98, 1.2], "600 K": [1.0, 1.0, 1.1, 1.3], "900 K": [1.1, 1.1, 1.1, 1.4]}, "highest_power_factor_over_relaxation_time_1e10_W_per_m_K2_s": {"300 K": 4.8, "600 K": 14, "900 K": 28}, "doping_at_that_power_factor_per_cm3": {"300 K": 8e+19, "600 K": 4e+20, "900 K": 1e+21}, "seebeck_coefficient_at_that_power_factor_microvolt_per_K": {"300 K": 137, "600 K": 116, "900 K": 110}, "gap_of_these_bands_eV": 0.32}, "ground_state": {"method": "r²SCAN+rVV10", "program": "dft", "energy_above_hull_meV_per_atom": 31, "magnetic_order": "none"}, "notes_on_the_results": {"notes": ["The bands are r²SCAN's, corrected by a fit to HSE06's own levels at 48 k-points. Near the edges the fit misses a point that is left out of it by about 18 meV, on average.", "The bands have a gap of 0.32 eV, against next to no gap or overlap in r²SCAN with spin–orbit coupling.", "Within 0.3 eV of their top, the valence bands have maxima at a point near k = (0, 0, 0.14) (2 valleys) and at Γ (one valley, with one spin, 0.06 eV lower). Here k is in the reciprocal axes of the conventional cell. Valleys with a barrier of under 15 meV between them count as one. Where the coupling parts the spins, a valley that is named for a point may lie beside it.", "If the real crystal has a gap, even HSE06 may leave it too narrow or closed, since the structure was relaxed without one, which can move the bonds that set it.", "The undoped crystal's own electrons and holes change the coefficient by 10 μV/K or more up to 10¹⁹ per cm³ at 600 K and up to 10¹⁹ at 900 K, and the second set's often at heavier doping and lower temperature too. Those values, of which some even have their sign reversed, hang on the gap, and on giving electrons and holes the same relaxation time.", "The highest power factor is sought among the dopings of 10¹⁷ to 10²¹ per cm³ that give the coefficient the carriers' own sign, and leave the Fermi level within 0.5 eV of the gap. At 900 K it is still rising at one of those limits.", "The remaining notes are on the crystal's structure and ground state.", "The ground state's bands, in r²SCAN+rVV10, touch or overlap only slightly, and that functional can close a real gap."]}, "run_times": {"this_property": ["r²SCAN single point, 2 runs (10 atoms): 13 s (49 k-points) and 38 s (324 k-points) on 4 vCPUs (AMD EPYC).", "r²SCAN single point with band energies, 2 runs (10 atoms, 243 k-points): 18 s (bands at 91 k-points) and 26 s (bands at 292 k-points) on 16 vCPUs (AMD EPYC).", "r²SCAN single point with band energies (10 atoms, 243 k-points, bands at 3 k-points): 25 s on 4 vCPUs (AMD EPYC).", "r²SCAN+SOC single point with band energies, 6 runs (10 atoms, 200 k-points): from 30 s (bands at 5 k-points) to 55 s (bands at 54 k-points) on 16 vCPUs (AMD EPYC), summing to 4.3 min.", "Gaussian-process model of a hybrid's correction to the bands, 4 runs: 1 to 2 s each on 4 vCPUs (AMD EPYC), summing to 7 s.", "HSE06+SOC single point with band energies, 6 runs (10 atoms, 25 k-points, light settings): from 2.2 min (bands at 6 k-points) to 3.2 min (bands at 9 k-points) on 32 vCPUs (AMD EPYC), summing to 16 min.", "BoltzTraP2, band interpolation and Boltzmann transport (10 atoms, 14 bands, 124 irreducible k-points): 9 s on 4 vCPUs (AMD EPYC).", "BoltzTraP2, band interpolation and search for valleys (10 atoms, 14 bands, 124 irreducible k-points): 7 s on 4 vCPUs (AMD EPYC).", "Together these used 9.8 vCPU-hours."]}}